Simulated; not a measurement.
{"material": "amorphous Si₉₀B₁₀ oxide", "nominal_atomic_percent": {"B": 3.39, "O": 66.1, "Si": 30.51}, "how_its_cells_were_made": "The learned potential PET-MAD-S 1.6 cooled 6 melts of about 100 atoms (starting temperature 4300 to 4500 K) at 120 K/ps, with its pressure corrected to DFT's, to 45% of their starting temperature, and then to 300 K in a few ps. VASP, in r²SCAN+rVV10 without spin, then relaxed each glass's atoms and volume at 0 K. Springs kept the hot anions from pairing. So fast a quench leaves more disorder than a real glass has, and the composition may really crystallise or unmix.", "cells": 6, "density": {"method": "The volume that VASP's r²SCAN+rVV10 gave after the learned potential's quench.", "known_error": "It was 4% from the measured density (root mean square) in 45 oxide glasses and dense films.", "g_per_cm3": 2.16}, "thermal_conductivity": {"method": "Calculated by the harmonic theory of Allen and Feldman, in r²SCAN+rVV10 without spin, by our plane-wave PAW DFT code. That relaxed each cell's atoms again at its volume, to 0.003 eV/Å, and found its force constants by perturbation theory, at 500 eV and Γ. They were interpolated to 4×4×4 wavevectors, with the long-ranged forces of the Born charges. A mode's diffusivity sums its couplings to the others by the heat flux, and we gave that sum's delta function a Gaussian's standard deviation of 1.5 to 1.6 meV, which is four spacings of the lower half of the modes. The modes have Bose–Einstein statistics, and the structure is frozen at every temperature. Anharmonicity, the long free paths of sound waves, any electrons' heat and a film's interfaces are left out.", "known_error": "It usually reads low, and it failed its check on films. For about 55 bulk oxide glasses at room temperature, it gave a median 0.8 of the measured value, and 0.65 to 1.1 for eight in ten. About a quarter of those were measured as diffusivities, which we multiplied by our own heat capacities. For 19 oxide and nitride films the median was 0.8 too, but that range was 0.5 to 1.6, and it predicted the changes between one laboratory's films no better than assuming none. In–Zn and In–Ga–Zn oxides read 0.45 to 0.75, and no oxide of Hf or Zr could be checked. Other temperatures are nearly unchecked, and the cold values can be much lower still, as Si₃N₄'s was at 100 K.", "numerical_tests": "In tests on three to fourteen oxide cells each, other k-points, a higher cutoff or HSE06 moved the value at 300 K by under 2%. Twice the atoms moved Al₂O₃'s by 2%, and SiO₂'s by −1 ± 8%. VASP's force constants, with our own sum, agreed within 3% in two cells.", "at_300_k_w_per_m_k": 0.866, "its_standard_error_over_the_cells": 0.02, "by_cell_at_300_k_w_per_m_k": {"1": 0.788, "2": 0.908, "3": 0.839, "4": 0.842, "5": 0.868, "6": 0.955}, "thermal_diffusivity_at_300_k_mm2_per_s": 0.542, "by_temperature_w_per_m_k": {"100 K": 0.429, "150 K": 0.596, "200 K": 0.714, "250 K": 0.801, "300 K": 0.866, "400 K": 0.957, "500 K": 1.01, "600 K": 1.05}}, "minimum_thermal_conductivity": {"method": "Cahill and Pohl's formula, for comparison, with the speeds of sound from Voigt's averages of VASP's r²SCAN+rVV10 elastic constants. For those a learned potential proposed how the ions follow a strain.", "known_error": "For about 75 oxides and nitrides, the value at 300 K was a median 1.0 times the measured one, and 0.7 to 1.6 for eight in ten. Such cells' Young's moduli average about a fifth under the measured ones, so the speeds are probably a tenth low.", "longitudinal_and_transverse_speeds_km_per_s": [5.62, 3.33], "at_300_k_w_per_m_k": 0.99, "at_high_temperature_w_per_m_k": 1.1}, "thermodynamics": {"method": "Our harmonic sums over the same r²SCAN+rVV10 modes of our DFT code, at constant volume.", "known_error": "They weren't checked against measurements. They leave out anharmonicity, expansion, the glass transition and the configurational entropy.", "heat_capacity_j_per_g_k": {"100 K": 0.261, "150 K": 0.41, "200 K": 0.538, "250 K": 0.647, "300 K": 0.74, "400 K": 0.885, "500 K": 0.985, "600 K": 1.05}, "vibrational_entropy_at_300_k_j_per_k_and_mole_of_atoms": 13.8, "zero_point_energy_mev_per_atom": 107.0}, "vibrations": {"method": "Our sums over the same harmonic r²SCAN+rVV10 modes and Allen–Feldman diffusivities of our DFT code, with the cells pooled. A participation ratio is 1 where all atoms share a mode's energy equally.", "known_error": "They weren't checked against measurements. In four cells of various glasses, VASP's wavenumbers agreed within about 5 cm⁻¹ (root mean square). So small a cell describes the lowest band poorly, and overstates a localised mode's participation ratio.", "columns": ["per cent of the modes", "their mean diffusivity in mm²/s", "per cent of the conductivity at 300 K", "their mean participation ratio at Γ", "per cent of the infrared intensity at Γ, by the Born charges of every cell"], "by_wavenumber_per_cm": {"0 to 100": [6.2, 0.956, 18.7, 0.48, 0.0], "100 to 200": [10.7, 0.8, 26.0, 0.5, 0.1], "200 to 300": [11.2, 0.641, 20.3, 0.49, 0.5], "300 to 400": [12.8, 0.476, 15.5, 0.49, 3.1], "400 to 500": [11.4, 0.329, 8.3, 0.45, 9.6], "500 to 600": [5.1, 0.276, 2.6, 0.39, 2.4], "600 to 700": [5.6, 0.362, 3.0, 0.33, 2.5], "700 to 800": [6.2, 0.341, 2.5, 0.31, 3.5], "800 to 900": [7.4, 0.172, 1.2, 0.24, 6.7], "900 to 1000": [4.0, 0.056, 0.2, 0.1, 8.5], "1000 to 1100": [7.9, 0.156, 0.6, 0.2, 39.1], "1100 to 1200": [7.0, 0.252, 0.7, 0.22, 13.1], "1200 to 1300": [2.4, 0.205, 0.2, 0.11, 3.8], "1300 to 1400": [1.3, 0.087, 0.0, 0.04, 4.4], "1400 to 1500": [0.7, 0.104, 0.0, 0.03, 2.5]}}, "dielectric_response": {"method": "Perturbation theory in r²SCAN+rVV10 by our DFT code, on a shifted 2×2×2 mesh, with the ions' part from the harmonic modes at Γ. One soft mode can dominate that part in a cell, so these are medians over every cell.", "known_error": "These weren't themselves checked against measurements. In 356 oxide cells both constants were a median 2% above those of a method in VASP, whose static constant erred by about 25% against measured oxides. That one was 1.6 to 1.8 times too high for five of nine films with much La or Zr, and only 0.4 to 0.6 of the four highest measured constants, those of Nb₂O₅, SrTa₂O₆, LaLuO₃ and a bismuth borate.", "electronic_dielectric_constant": 2.12, "static_dielectric_constant": 3.65, "mean_born_charges_e": {"B": 2.17, "O": -1.57, "Si": 3.17}}, "run_times": ["r²SCAN+rVV10 relaxation, perturbation theory with a field and Allen–Feldman sums in our DFT code, 6 runs (98 to 103 atoms): 399 to 558 s each on 16 vCPUs (AMD EPYC)."]}